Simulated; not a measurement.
{"formula": "BAs", "space_group": "F-43m", "property": "the elastic constants, and the bulk, shear and Young's moduli", "method": {"name": "small strains, starting from the crystal as relaxed in MS2", "program": "VASP 6.6.1", "run_in": "MS2", "as_run": ["VASP strained the relaxed crystal, in MS2."], "in_general": "The cell is strained slightly along each independent direction, its atoms are relaxed, and the elastic constants are read from the stresses, in the ground state's own method and magnetic order. The moduli are Hill's means for a dense polycrystal at 0 K. They say how a perfect crystal gives at first, and nothing of when it yields or breaks. Our DFT code, VASP or ABINIT gives the forces and stresses, and our own scripts fit the constants to them. Outside our DFT code they also relax the atoms, and they correct VASP's stress for its cutoff."}, "notes": ["VASP strained the relaxed crystal, in MS2."], "structure": {"cell": {"a": 4.753}, "sites": [["B", "4a", 0, 0, 0], ["As", "4c", 0.25, 0.25, 0.25]], "relaxed_in": "MS2", "starting_structure": "a measured one from the Crystallography Open Database"}, "values": {"bulk_modulus_in_GPa": 150, "shear_modulus_in_GPa": 141, "Young's_modulus_in_GPa": 323}, "notes_on_the_results": {"notes": ["Elastic constants in GPa (atoms relaxed under strains of about 1%): C₁₁ = 300, C₁₂ = 75.1, C₄₄ = 165.", "A polycrystal, by Hill's mean: bulk modulus 150 GPa, shear modulus 141 GPa, Young's modulus 323 GPa, Poisson's ratio 0.14."]}, "run_times": {"this_calculation": ["The learned potential PET-OMat, finite-difference Hessian to precondition DFT's relaxation, 2 runs (2 atoms): 9 to 13 s each on 4 vCPUs (Intel Xeon).", "VASP, MS2 relaxation in a fixed cell for the elastic constants, 2 runs (2 atoms, 9×9×9 k-mesh, 2 steps): 28 to 53 s each on 4 vCPUs.", "Together these used 6.9 vCPU-minutes."]}}